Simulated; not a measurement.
{"formula": "Pd5Au6Zn", "space_group": "Cmmm", "property": "Bader charges", "method": {"name": "r²SCAN, with Bader's analysis of the density", "program": "our DFT code", "known_error": "In our tests on over 100 crystals, our DFT code's and VASP's mean charges of an element differed by 0.01 e in the median, and by about 0.3 e at most, in perchlorates, where our DFT code's match a calculation with all the electrons."}, "notes": ["Sites are numbered by element in the order of the structure's list, and are given only where an element's atoms differ by 0.05 e or more.", "A Bader charge is not an oxidation state: in a salt it's usually smaller, and in an alloy it also counts how the atoms share the space.", "Our own script averages the atoms' charges, and gives any maximum of the density on a bond between two like atoms of a non-metal or metalloid to those atoms.", "Electrons between the atoms, as in an electride, count as an atom's unless the density has a maximum there.", "The values leave out spin–orbit coupling."], "structure": {"cell": {"a": 4.027, "b": 11.992, "c": 7.975}, "sites": [["Pd", "2a", 0, 0, 0], ["Pd", "4i", 0, 0.3328, 0], ["Pd", "4j", 0, 0.3397, 0.5], ["Au", "4l", 0, 0.5, 0.2484], ["Au", "8n", 0, 0.1666, 0.2526], ["Zn", "2d", 0, 0, 0.5]], "relaxed_in": "r²SCAN", "starting_structure": "a calculated one from the Alexandria database"}, "values": {"mean_charges_e": {"Pd": 0.03, "Au": -0.14, "Zn": 0.71}, "charges_of_unlike_sites_e": {"Pd1": 0.05, "Pd2": 0.06, "Pd3": -0.02}, "mean_basin_volumes_Å3": {"Pd": 15.3, "Au": 17.5, "Zn": 11.2}}, "ground_state": {"method": "r²SCAN", "program": "our DFT code", "energy_above_hull_meV_per_atom": 29, "magnetic_order": "none"}, "run_times": {"this_property": ["Our DFT code, r²SCAN single point with Bader charges (12 atoms, 432 k-points): 90 s on 4 vCPUs (Intel Xeon)."]}}